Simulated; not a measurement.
{"formula": "Ca7NiIr2O12", "space_group": "R32", "property": "band gap", "method": {"name": "HSE06, without phonons or spin–orbit coupling", "program": "The DFT code (and the DFT code for the ground state's spin–orbit coupling)", "known_error": "In our tests on 44 magnetic insulators of 3d metals, HSE06 missed the measured gap, mostly an edge of absorption, by 0.7 eV on average, and was usually too wide."}, "notes": ["The least direct gap is taken within one spin.", "HSE06's band edges were sought on its k-mesh, at points where the ground state's bands lie at or near their edges, and where its own levels pointed to a narrower gap. So a place that symmetry doesn't fix is usually taken from those bands, and is only rough.", "HSE06 with spin–orbit coupling isn't set up here for magnets.", "Spin–orbit coupling, which is left out, may change this gap.", "An atomic sphere holds only a third to three quarters of a 4d or 5d ion's spin.", "Coordinates of k are in the reciprocal axes of the conventional cell.", "The remaining notes are on the crystal's structure and ground state.", "The ground state's two gaps alone don't show whether spin–orbit coupling has inverted the bands.", "The magnetic orders were compared without spin–orbit coupling, which is strong on Ir, and can change which is lowest.", "r²SCAN+U can choose the wrong magnetic order, or give one to a crystal that really has none."], "caution": "Some of these results are doubtful; see the notes after them.", "structure": {"cell": {"a": 9.248, "c": 11.048}, "sites": [["Ca", "3a", 0, 0, 0], ["Ca", "9d", 0.6356, 0, 0], ["Ca", "9e", 0.3569, 0, 0.5], ["Ni", "3b", 0, 0, 0.5], ["Ir", "6c", 0, 0, 0.2516], ["O", "18f", 0.03, 0.1833, 0.636], ["O", "18f", 0.031, 0.8396, 0.1458]], "relaxed_in": "r²SCAN+U (U = 2.4 eV on Ni)", "starting_structure": "a calculated one from the Materials Project"}, "values": {"band_gap_eV": 1.28, "gap_type": "indirect", "valence_top_at": "zone-boundary point k = (0.5, 0.5, 0)", "conduction_bottom_at": "near k = (0.32, 0, 0.67)", "least_direct_gap_eV": 1.37, "least_direct_gap_at": "Γ", "band_gap_with_spin_orbit_eV": null, "sizes_of_the_largest_moments_within_atomic_spheres_μB": {"Ni": 1.7, "Ir": 0.49}}, "ground_state": {"method": "r²SCAN+U", "program": "The DFT code, and the DFT code for spin–orbit coupling, in r²SCAN's locally collinear form", "energy_above_hull_meV_per_atom": 54, "band_gap_eV": 0.0, "band_gap_with_spin_orbit_eV": 0.28, "magnetic_order": "ferrimagnetic", "kind_of_order_is_decided_in_this_method": false}, "notes_on_the_results": {"notes": ["Both edges belong to the spin of the positive moments.", "HSE06 can hold up moments and open a false gap in a compound of a 4d or 5d metal that is really a metal, as many ruthenates and molybdates are.", "The structure was relaxed as a metal's, since r²SCAN+U leaves it no gap.", "The remaining notes are on the crystal's structure and ground state.", "A distortion to a lower symmetry strains the crystal by up to 0.7% and shifts atoms by up to 0.05 Å, which is averaged out in the structure that is given.", "The crystal comes out as a metal with its U, which suits insulators: a U favours moments, and an order of charges or orbitals that would open a gap can be missed.", "That build's U acts on slightly different orbitals, and its runs started from the ground state's moments, but not from its filling of the orbitals. The run with the coupling has a gap of 0.28 eV, and the ground state has none without it, where one under 0.05 eV counts as none. With the coupling, single spins ended up to 42° from their starting order and axis, so its changes include that. The spins' common axis was held where it started, and another may be lower in energy. Of the run without the coupling, the DFT code warned, as it usually does for a metal with a U, that a state with another order of spins, orbitals or charges may be lower and have a gap.", "With spin–orbit coupling, Ir's spin density can point many ways within each atom, and r²SCAN has no unique form for that. The run with it takes the locally collinear form, which follows the spin's direction at each point. The gap and Ir's spin can depend strongly on that choice, and on the code. The projected form, which is the DFT code's default and takes only the spin along one axis, tends to give narrower gaps, and the multicollinear form wider ones. None is known to be the most accurate."]}, "run_times": {"this_property": ["HSE06 single point with band energies, 2 runs (22 atoms, 54 k-points, spin-polarised): 2.3 min (bands at 11 k-points) and 2.5 min (bands at 5 k-points) on 16 vCPUs (AMD EPYC)."]}}